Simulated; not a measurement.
{"material": "amorphous Ta₂O₅", "defect": "Fe in place of Ta", "method": "These results are calculated by density functional theory, in the hybrid HSE06 unless a key names another functional. The film is modelled by 6 periodic cells, with no surface, which were chosen from 8 for a low energy and a wide gap. First the learned potential PET-MAD-S 1.6 quenched them from the melt at about 70 K/ps, with springs to keep hot anions from pairing. r²SCAN then aged each by keeping whichever of over 100 local disturbances lowered it, and r²SCAN+rVV10 relaxed it to zero stress. Plain r²SCAN then relaxed its atoms once more. Each site is a random Ta atom of a cell. The film only relaxes about the defect, and isn't melted or annealed with it, so an impurity that was there during growth may be bonded otherwise. Our plane-wave PAW DFT code relaxed each charge at fixed volume and spin, first in r²SCAN (500 eV) from distorted starts and from the neighbouring charges' structures, and then in HSE06 (450 eV) from the best of those, at Γ. Spin–orbit coupling and zero-point motion are left out. Charged cells have Kumagai and Oba's correction, and vertical levels that of Gake et al., both in our own code, with the film's dielectric constants from perturbation theory in r²SCAN, at Γ in one to three of its cells.", "known_error": "In our tests, mostly on vacancies, H and main-group guests in oxides and nitrides, a site's thermodynamic level in HSE06 moved by 0.05 eV in VASP at the same structures (root mean square), by 0.2 in a cell four times as large, and by 0.2 with 60% more starts, which moved a mean of six sites by 0.1. Most hardly moved, and a few by 1 eV or more. Those starts moved HSE06's vertical levels by 0.4 eV, and formation energies in both HSE06 and r²SCAN by 0.2, apart from two sites in Si₃N₄. Where we compared them, HSE06's gaps of such cells lay from about 1.5 eV under measured ones (SiO₂ and AlN) to about 1 over (Nb₂O₅), so whether a level near an edge is in a real film's gap isn't settled.", "check_against_measurements": "In HSE06, eleven vertical levels in amorphous oxides were 0.9 eV from measured absorption, photoemission and detrapping energies (root mean square), which misses our bar of 0.6, though an absorption also has the attraction that these leave out. The error in a change was 1.2 eV, against 2.1 for predicting none. HSE06's thermodynamic levels in two silicate glasses failed against redox potentials in melts: under 80% of pairs were in order, and changes were worse than predicting none. A melt compensates each charge and these cells don't, and the errors follow the defect's charge, by about 1 eV for each unit.", "definitions": "A level is the Fermi level at which two relaxed charges are equal in energy, whatever barrier lies between them. A vertical level keeps the atoms of its first charge, and has no attraction between electron and hole. Each method's edges are its own highest filled and lowest empty levels of the same cell with nothing added. They can be tail states, and they and the film's own traps can lie on the miscoordinated atoms that a fast quench leaves. U is the level at which a charge gains an electron less that at which it loses one. It is given only at sites where every carrier is on or beside the defect, and the spin on the Fe changes in both steps with no bond between anions made or broken, so its mean needn't be the difference of the mean levels. A carrier counts as spread if under about half of it lies in a sphere of 15 atoms' volume. So small a cell can't hold a shallow, hydrogen-like state. A state with no unpaired electron is spin-restricted. Each method has its own state of each charge, which is the lowest that it found, except that one with a spread carrier has to be 0.7 eV lower to count, and one with a carrier trapped elsewhere 0.5 eV. Charges that weren't tried can be lower, as the film itself can trap further carriers. A bond is any contact within 0.45 Å of the covalent radii's sum that no third atom bridges at over 80°. Formation energies have the Fermi level at the method's own valence edge, and exchange atoms with bcc Fe and bcc Ta. They leave out what the glass itself gained, where undoing the defect shows a gain. If the Fe held all the change, its formal valence would be the charge plus 5. An atom's spin or share is that in its Voronoi cell.", "charges_tried": ["0", "−1", "−2", "−3", "−4"], "site": "6 of 6", "place_angstrom": [1.61, 10.39, 4.97], "bonds_of_the_Ta_that_was_there_in_r2scan": "O at 1.87, O at 1.91, O at 1.92, O at 1.94, O at 2.00, O at 2.29 Å", "the_host_cells_atoms_by_number_of_bonds_in_r2scan": {"O": {"2": 54, "3": 21}, "Ta": {"4": 1, "5": 9, "6": 18, "7": 2}}, "structure_before_relaxing_made_from_the_r2scan_host": {"lattice_angstrom": [[11.771, -0.259, -0.158], [-0.258, 11.714, 0.072], [-0.147, 0.063, 10.835]], "positions_angstrom": {"O1": [6.88, 5.65, 2.78], "O2": [3.8, 0.93, 8.19], "O3": [10.75, 1.14, 3.87], "O4": [6.19, 8.53, 7.12], "O5": [8.62, 11.17, 3.33], "O6": [0.07, 5.25, 7.31], "O7": [11.25, 5.93, 4.68], "O8": [5.7, 2.17, 9.89], "O9": [7.59, 6.25, 7.73], "O10": [4.79, 5.9, 7.98], "O11": [0.36, 3.97, 9.86], "O12": [8.88, 4.71, 0.42], "O13": [8.34, 9.63, 6.53], "O14": [4.68, 4.22, 3.54], "O15": [10.03, 8.7, 3.91], "O16": [6.92, 3.32, 1.42], "O17": [3.72, 3.0, 0.75], "O18": [0.02, 7.33, 10.18], "O19": [7.99, 8.76, 2.0], "O20": [2.47, 4.02, 6.28], "O21": [2.38, 10.32, 9.46], "O22": [5.54, 10.63, 3.24], "O23": [1.29, 1.76, 7.26], "O24": [2.24, 11.01, 6.67], "O25": [1.93, 5.25, 3.95], "O26": [4.18, 1.75, 5.39], "O27": [5.2, 10.63, 8.81], "O28": [0.22, 9.36, 5.98], "O29": [8.71, 3.28, 3.51], "O30": [5.91, 9.42, 0.52], "O31": [2.63, 3.12, 8.89], "O32": [11.24, 0.87, 9.79], "O33": [4.19, 6.58, 5.5], "O34": [7.0, 7.18, 4.82], "O35": [10.67, 11.43, 1.7], "O36": [6.95, 1.12, 4.34], "O37": [3.32, 9.97, 1.47], "O38": [2.08, 2.46, 3.25], "O39": [4.24, 0.28, 0.14], "O40": [1.94, 1.11, 10.06], "O41": [7.75, 3.27, 7.35], "O42": [1.88, 0.48, 1.67], "O43": [-0.07, 3.37, 5.35], "O44": [5.27, 11.01, 6.23], "O45": [9.28, 1.61, 5.73], "O46": [8.77, 1.92, 9.84], "O47": [9.37, 9.86, 0.3], "O48": [9.12, 7.62, 10.1], "O49": [10.74, 8.2, 1.55], "O50": [4.25, 6.86, 3.08], "O51": [7.81, 0.35, 7.66], "O52": [9.7, 5.87, 2.59], "O53": [6.9, 6.97, 10.6], "O54": [10.74, 9.3, 8.57], "O55": [1.86, 6.74, 6.01], "O56": [1.03, 7.52, 3.08], "O57": [8.87, 1.57, 1.63], "O58": [0.51, 10.06, 0.28], "O59": [6.21, 4.84, 5.71], "O60": [0.43, 10.75, 3.52], "O61": [9.99, 5.4, 8.98], "O62": [2.64, 8.86, 4.65], "O63": [4.86, 3.24, 7.58], "O64": [4.79, 1.31, 2.74], "O65": [1.16, 0.84, 4.98], "O66": [9.68, 7.58, 6.49], "O67": [11.65, 2.16, 1.5], "O68": [6.76, 0.35, 0.83], "O69": [10.55, 11.29, 6.5], "O70": [6.91, 4.48, 9.39], "O71": [3.49, 8.67, 7.61], "O72": [2.02, 6.32, 8.67], "O73": [3.15, 11.3, 4.21], "O74": [10.78, 2.15, 7.67], "O75": [7.52, 9.66, 9.23], "Ta76": [7.51, 8.73, 10.9], "Ta77": [8.28, 4.61, 2.24], "Ta78": [7.33, 2.0, 0.21], "Ta79": [5.55, 5.86, 4.2], "Ta80": [9.51, 9.79, 2.37], "Ta81": [8.82, 1.89, 7.7], "Ta82": [6.67, 10.31, 7.66], "Ta83": [0.74, 2.27, 9.05], "Ta84": [7.74, 7.66, 6.42], "Ta85": [3.79, 2.84, 2.63], "Ta86": [8.26, 5.8, 9.72], "Ta87": [5.14, 0.19, 4.53], "Ta88": [2.67, 7.04, 4.08], "Ta89": [10.46, 1.18, 0.57], "Ta90": [0.7, 1.01, 3.05], "Ta91": [11.39, 1.3, 5.82], "Ta92": [3.27, 2.45, 6.86], "Ta93": [0.82, 4.99, 5.5], "Ta94": [3.26, 6.86, 7.36], "Ta95": [0.15, 5.69, 9.08], "Ta96": [8.71, 1.35, 3.82], "Ta97": [3.45, 10.6, 8.03], "Ta98": [10.39, 9.36, 6.75], "Ta99": [3.81, 2.0, 9.96], "Ta100": [5.1, 10.8, 1.44], "Ta101": [10.8, 8.6, 10.43], "Ta102": [10.94, 7.14, 3.25], "Ta103": [6.14, 4.61, 7.6], "Ta104": [2.13, 10.98, 0.42], "Fe105": [1.61, 10.39, 4.97]}}, "gap_in_hse06_ev": 4.88, "gap_in_r2scan_ev": 3.79, "levels": [{"charges": "0/−1", "above_valence_edge_in_hse06_ev": 1.59, "below_conduction_edge_in_hse06_ev": 3.29, "above_valence_edge_in_r2scan_ev": 1.4}, {"charges": "−1/−2", "above_valence_edge_in_hse06_ev": 1.94, "below_conduction_edge_in_hse06_ev": 2.94, "above_valence_edge_in_r2scan_ev": 1.82}, {"charges": "−2/−3", "above_valence_edge_in_hse06_ev": 4.58, "below_conduction_edge_in_hse06_ev": 0.3, "above_valence_edge_in_r2scan_ev": 3.9}, {"charges": "−3/−4", "above_valence_edge_in_hse06_ev": 4.8, "below_conduction_edge_in_hse06_ev": 0.08, "above_valence_edge_in_r2scan_ev": 3.84, "notes_on_hse06": ["Here a carrier lies mainly on the film's atoms beyond the defect's first neighbours at charge −4, in a trap that the film has anyway or that the defect made."]}], "vertical_levels": [{"from_charge": "0", "to_charge": "−1", "above_valence_edge_in_hse06_ev": 2.83, "below_conduction_edge_in_hse06_ev": 2.05}, {"from_charge": "−1", "to_charge": "0", "above_valence_edge_in_hse06_ev": 0.53, "below_conduction_edge_in_hse06_ev": 4.35}, {"from_charge": "−1", "to_charge": "−2", "above_valence_edge_in_hse06_ev": 3.73, "below_conduction_edge_in_hse06_ev": 1.15}, {"from_charge": "−2", "to_charge": "−1", "above_valence_edge_in_hse06_ev": 0.79, "below_conduction_edge_in_hse06_ev": 4.09}, {"from_charge": "−3", "to_charge": "−2", "above_valence_edge_in_hse06_ev": 3.37, "below_conduction_edge_in_hse06_ev": 1.5}], "u_by_charge_in_hse06_ev": {"−1": 0.35, "−2": 2.64}, "gained_by_the_glass_itself_in_hse06_ev": 0.01, "states_in_hse06": [{"charge": "0", "unpaired_electrons": 3, "carriers": "on or beside the defect", "lowest_of_the_charges_tried_at_fermi_levels": "below 1.59 eV", "formation_energy_in_r2scan_ev": 7.3, "bonds_of_the_added_Fe": "O at 1.69, O at 1.73, O at 1.79, O at 1.80, O at 1.91, O at 2.05 Å", "atoms_with_most_spin": [{"atom": "Fe105", "spin": 2.53}, {"atom": "O60", "spin": 0.23, "from_the_added_atom_angstrom": 1.7, "bonds": "Fe at 1.69, Ta at 2.06 Å"}], "other_minima": [{"uncorrected_energy_over_this_in_hse06_ev": 0.19, "unpaired_electrons": 3}, {"uncorrected_energy_over_this_in_hse06_ev": 0.27, "unpaired_electrons": 3}, {"uncorrected_energy_over_this_in_hse06_ev": 0.49, "unpaired_electrons": 3}], "unpaired_electrons_tried_in_either_method": [1, 3], "starts": {"HSE06": 5, "r²SCAN": 13}, "largest_force_ev_per_angstrom": 0.041, "relaxed_positions_of_atoms_that_moved_over_0.15_angstrom": {"O3": [10.8, 1.0, 3.91], "O8": [5.52, 2.3, 10.01], "O9": [7.65, 6.27, 7.56], "O12": [8.77, 5.1, 0.38], "O14": [4.57, 4.36, 3.49], "O16": [7.13, 3.31, 1.27], "O17": [3.51, 3.02, 0.83], "O18": [0.2, 7.25, 10.31], "O19": [7.97, 8.66, 1.79], "O22": [5.43, 10.7, 3.11], "O24": [2.42, 10.88, 6.63], "O26": [4.16, 1.67, 5.52], "O27": [5.25, 10.67, 8.65], "O28": [0.28, 9.61, 5.98], "O29": [8.84, 3.14, 3.26], "O30": [5.88, 9.38, 0.38], "O32": [11.02, 0.84, 9.72], "O35": [10.86, 11.0, 2.09], "O37": [3.31, 9.82, 1.32], "O38": [1.96, 2.41, 3.36], "O40": [1.78, 1.1, 10.15], "O41": [7.73, 3.37, 7.11], "O42": [2.07, 0.35, 1.81], "O44": [5.45, 11.0, 6.03], "O46": [8.44, 2.0, 9.51], "O47": [9.29, 10.29, 0.44], "O48": [9.17, 7.84, 10.1], "O50": [4.22, 7.02, 3.14], "O51": [7.75, 0.45, 7.38], "O52": [9.84, 5.75, 2.58], "O53": [6.88, 7.25, 10.14], "O54": [10.93, 9.19, 8.59], "O57": [8.94, 1.33, 1.29], "O58": [0.38, 10.17, 0.28], "O60": [0.81, 10.49, 3.61], "O61": [10.04, 5.62, 8.94], "O62": [2.53, 8.96, 4.78], "O64": [4.71, 1.52, 2.88], "O65": [1.13, 0.6, 5.09], "O67": [11.65, 1.56, 1.48], "O69": [10.48, 11.35, 6.68], "O70": [7.0, 4.57, 9.28], "O71": [3.54, 8.64, 7.75], "O75": [7.63, 9.98, 9.15], "Ta76": [7.52, 8.92, 10.7], "Ta80": [9.39, 9.68, 2.46], "Ta81": [8.75, 1.97, 7.58], "Ta82": [6.72, 10.39, 7.49], "Ta85": [3.61, 2.95, 2.71], "Ta86": [8.25, 5.98, 9.57], "Ta89": [10.45, 0.46, 0.6], "Ta90": [0.78, 0.77, 3.12], "Ta99": [3.66, 2.02, 10.07], "Ta100": [5.05, 10.72, 1.31], "Ta101": [10.96, 8.47, 10.43]}}, {"charge": "−1", "unpaired_electrons": 4, "carriers": "on or beside the defect", "lowest_of_the_charges_tried_at_fermi_levels": "above 1.59 eV and below 1.94 eV", "formation_energy_in_r2scan_ev": 8.7, "correction_included_in_hse06_ev": 0.17, "bonds_of_the_added_Fe": "O at 1.70, O at 1.79, O at 1.89, O at 1.89, O at 1.93, O at 2.25 Å", "atoms_with_most_spin": [{"atom": "Fe105", "spin": 3.46}, {"atom": "O62", "spin": 0.16, "from_the_added_atom_angstrom": 1.9, "bonds": "Ta at 1.80, Fe at 1.89 Å"}], "other_minima": [{"uncorrected_energy_over_this_in_hse06_ev": 0.06, "unpaired_electrons": 4}, {"uncorrected_energy_over_this_in_hse06_ev": 0.34, "unpaired_electrons": 2}], "unpaired_electrons_tried_in_either_method": [0, 2, 4], "starts": {"HSE06": 3, "r²SCAN": 15}, "largest_force_ev_per_angstrom": 0.037, "relaxed_positions_of_atoms_that_moved_over_0.15_angstrom": {"O3": [10.78, 0.99, 3.91], "O8": [5.54, 2.29, 10.0], "O9": [7.63, 6.26, 7.58], "O12": [8.8, 5.08, 0.37], "O14": [4.61, 4.34, 3.49], "O16": [7.14, 3.31, 1.28], "O17": [3.55, 3.04, 0.81], "O18": [0.2, 7.28, 10.28], "O19": [7.98, 8.68, 1.8], "O22": [5.47, 10.71, 3.1], "O24": [2.39, 10.9, 6.66], "O27": [5.24, 10.67, 8.67], "O28": [0.24, 9.54, 6.05], "O29": [8.87, 3.15, 3.26], "O30": [5.89, 9.38, 0.38], "O32": [11.03, 0.84, 9.73], "O35": [10.86, 11.02, 2.08], "O37": [3.32, 9.84, 1.34], "O40": [1.79, 1.11, 10.17], "O41": [7.73, 3.37, 7.15], "O42": [2.05, 0.35, 1.83], "O44": [5.44, 11.0, 6.04], "O46": [8.47, 2.0, 9.53], "O47": [9.3, 10.29, 0.43], "O48": [9.17, 7.83, 10.12], "O51": [7.75, 0.44, 7.41], "O52": [9.89, 5.74, 2.56], "O53": [6.88, 7.24, 10.15], "O54": [10.88, 9.26, 8.63], "O57": [8.94, 1.33, 1.33], "O58": [0.41, 10.17, 0.3], "O60": [0.72, 10.56, 3.69], "O61": [10.04, 5.62, 8.94], "O64": [4.72, 1.51, 2.85], "O67": [11.64, 1.59, 1.48], "O68": [6.68, 0.3, 0.71], "O69": [10.48, 11.37, 6.66], "O70": [6.99, 4.57, 9.29], "O75": [7.63, 9.96, 9.14], "Ta76": [7.53, 8.93, 10.69], "Ta80": [9.41, 9.68, 2.46], "Ta81": [8.76, 1.97, 7.59], "Ta82": [6.69, 10.4, 7.47], "Ta85": [3.64, 2.95, 2.69], "Ta86": [8.25, 5.98, 9.57], "Ta89": [10.45, 0.47, 0.61], "Ta90": [0.76, 0.8, 3.16], "Ta99": [3.68, 2.02, 10.05], "Ta100": [5.07, 10.72, 1.31], "Ta101": [10.95, 8.5, 10.44]}}, {"charge": "−2", "unpaired_electrons": 5, "carriers": "on or beside the defect", "lowest_of_the_charges_tried_at_fermi_levels": "above 1.94 eV and below 4.58 eV", "formation_energy_in_r2scan_ev": 10.52, "correction_included_in_hse06_ev": 0.33, "bonds_of_the_added_Fe": "O at 1.80, O at 1.84, O at 1.97, O at 1.98, O at 2.02 Å", "atoms_with_most_spin": [{"atom": "Fe105", "spin": 4.21}, {"atom": "O60", "spin": 0.22, "from_the_added_atom_angstrom": 1.8, "bonds": "Fe at 1.80, Ta at 1.87 Å"}, {"atom": "O62", "spin": 0.14, "from_the_added_atom_angstrom": 1.8, "bonds": "Ta at 1.80, Fe at 1.84 Å"}], "other_minima": [{"uncorrected_energy_over_this_in_hse06_ev": 0.18, "unpaired_electrons": 5}], "unpaired_electrons_tried_in_either_method": [1, 3, 5], "starts": {"HSE06": 3, "r²SCAN": 14}, "largest_force_ev_per_angstrom": 0.016, "relaxed_positions_of_atoms_that_moved_over_0.15_angstrom": {"O1": [7.04, 5.53, 2.87], "O2": [3.66, 1.02, 8.29], "O3": [10.84, 1.01, 4.03], "O5": [8.62, 11.07, 3.46], "O8": [5.55, 2.33, 9.92], "O10": [4.66, 5.82, 7.95], "O11": [0.14, 4.06, 9.97], "O12": [8.7, 4.92, 0.33], "O15": [10.13, 8.52, 3.97], "O16": [7.05, 3.21, 1.4], "O17": [3.77, 2.94, 0.94], "O20": [2.28, 3.62, 6.28], "O22": [5.72, 10.53, 3.11], "O23": [1.11, 1.64, 7.56], "O24": [2.53, 11.43, 6.6], "O25": [1.91, 5.07, 4.01], "O26": [4.16, 1.7, 5.05], "O28": [0.44, 9.35, 6.47], "O29": [8.92, 3.11, 3.27], "O31": [2.41, 3.21, 9.18], "O32": [11.01, 0.87, 9.83], "O35": [10.89, 10.98, 2.16], "O36": [7.01, 1.17, 4.22], "O37": [3.38, 9.87, 1.34], "O40": [1.78, 1.16, 10.3], "O41": [7.56, 3.29, 7.18], "O42": [1.98, 0.16, 1.95], "O43": [-0.36, 3.44, 5.41], "O44": [5.55, 11.03, 6.13], "O46": [8.47, 2.16, 9.58], "O47": [9.37, 10.18, 0.48], "O48": [9.09, 7.75, 10.21], "O52": [9.9, 5.66, 2.5], "O53": [6.79, 7.18, 10.31], "O54": [10.64, 9.35, 8.7], "O55": [1.91, 6.54, 6.03], "O56": [1.07, 7.23, 2.88], "O57": [8.94, 1.28, 1.34], "O60": [0.6, 10.86, 4.15], "O61": [9.95, 5.61, 8.95], "O62": [2.53, 8.6, 4.59], "O63": [4.62, 3.08, 7.33], "O64": [4.86, 1.04, 2.58], "O65": [1.33, 1.36, 5.23], "O67": [11.66, 1.57, 1.57], "O68": [6.72, 0.27, 0.57], "O70": [6.8, 4.6, 9.25], "O71": [3.4, 8.77, 7.49], "O73": [3.38, 10.94, 4.29], "O74": [10.66, 2.22, 7.73], "O75": [7.55, 9.89, 9.27], "Ta80": [9.48, 9.65, 2.56], "Ta81": [8.7, 1.98, 7.66], "Ta83": [0.59, 2.31, 9.26], "Ta85": [3.91, 2.66, 2.79], "Ta86": [8.1, 5.95, 9.58], "Ta87": [5.21, 0.02, 4.39], "Ta88": [2.68, 6.89, 4.06], "Ta89": [10.48, 0.44, 0.72], "Ta90": [0.81, 0.85, 3.31], "Ta91": [11.37, 1.35, 5.96], "Ta92": [3.03, 1.93, 6.57], "Ta93": [0.85, 4.83, 5.56], "Ta98": [10.52, 9.39, 6.86], "Ta99": [3.65, 2.09, 10.05], "Ta102": [11.05, 6.96, 3.22], "Ta103": [5.88, 4.39, 7.52], "Fe105": [1.83, 10.17, 5.26]}}, {"charge": "−3", "unpaired_electrons": 4, "carriers": "on or beside the defect", "lowest_of_the_charges_tried_at_fermi_levels": "above 4.58 eV and below 4.80 eV", "formation_energy_in_r2scan_ev": 14.42, "correction_included_in_hse06_ev": 0.89, "bonds_of_the_added_Fe": "O at 1.98, O at 2.01, O at 2.07, O at 2.08, O at 2.22, O at 2.23 Å", "atoms_with_most_spin": [{"atom": "Fe105", "spin": 3.69}], "other_minima": [{"uncorrected_energy_over_this_in_hse06_ev": 0.08, "unpaired_electrons": 4}], "unpaired_electrons_tried_in_either_method": [0, 2, 4], "starts": {"HSE06": 3, "r²SCAN": 15}, "largest_force_ev_per_angstrom": 0.03, "relaxed_positions_of_atoms_that_moved_over_0.15_angstrom": {"O4": [6.2, 8.53, 7.35], "O5": [8.71, 11.19, 3.2], "O19": [8.22, 8.74, 2.03], "O28": [0.09, 9.29, 6.02], "O30": [6.1, 9.45, 0.57], "O35": [10.6, 11.65, 1.49], "O37": [3.48, 9.91, 1.31], "O42": [1.82, 0.27, 1.67], "O44": [5.09, 10.95, 6.31], "O47": [9.57, 9.79, 0.33], "O49": [10.83, 8.06, 1.52], "O53": [7.04, 6.91, 10.8], "O57": [8.86, 1.72, 1.57], "O58": [0.65, 9.89, 0.29], "O60": [-0.18, 10.73, 3.38], "O65": [1.06, 0.78, 4.83], "O75": [7.64, 9.73, 9.35], "Ta76": [7.69, 8.69, 11.05], "Ta78": [7.31, 2.15, 0.14], "Ta80": [9.85, 9.9, 2.39], "Ta82": [6.69, 10.31, 7.88], "Ta87": [5.0, 0.12, 4.52], "Ta88": [2.68, 7.18, 4.17], "Ta89": [10.45, 1.46, 0.48], "Ta90": [0.62, 0.95, 2.93], "Ta97": [3.48, 10.62, 7.8], "Ta104": [2.22, 10.89, 0.32], "Fe105": [1.44, 10.37, 4.87]}}, {"charge": "−4", "unpaired_electrons": 3, "carriers": "some trapped elsewhere in the film", "lowest_of_the_charges_tried_at_fermi_levels": "above 4.80 eV", "formation_energy_in_r2scan_ev": 18.26, "correction_included_in_hse06_ev": 1.18, "bonds_of_the_added_Fe": "O at 1.97, O at 2.01, O at 2.07, O at 2.08, O at 2.22, O at 2.22 Å", "atoms_with_most_spin": [{"atom": "Fe105", "spin": 3.69}, {"atom": "Ta83", "spin": -0.49, "from_the_added_atom_angstrom": 5.6, "bonds": "O at 1.95, O at 1.96, O at 1.98, O at 2.01, O at 2.12, O at 2.13 Å"}, {"atom": "Ta95", "spin": -0.12, "from_the_added_atom_angstrom": 6.5, "bonds": "O at 1.81, O at 1.86, O at 1.96, O at 1.97, O at 2.03 Å"}], "other_minima": [{"uncorrected_energy_over_this_in_hse06_ev": 0.01, "unpaired_electrons": 5}, {"uncorrected_energy_over_this_in_hse06_ev": 0.23, "unpaired_electrons": 3}], "unpaired_electrons_tried_in_either_method": [1, 3, 5], "starts": {"HSE06": 5, "r²SCAN": 15}, "largest_force_ev_per_angstrom": 0.043, "relaxed_positions_of_atoms_that_moved_over_0.15_angstrom": {"O4": [6.19, 8.54, 7.32], "O19": [8.22, 8.73, 2.02], "O28": [0.09, 9.29, 6.02], "O30": [6.08, 9.39, 0.56], "O35": [10.61, 11.63, 1.51], "O37": [3.46, 9.89, 1.29], "O42": [1.85, 0.21, 1.75], "O44": [5.1, 10.98, 6.32], "O47": [9.56, 9.8, 0.33], "O53": [7.04, 6.91, 10.79], "O58": [0.64, 9.92, 0.27], "O60": [-0.2, 10.72, 3.41], "O64": [4.81, 1.45, 2.85], "O65": [1.05, 0.79, 4.83], "O75": [7.62, 9.73, 9.35], "Ta76": [7.68, 8.69, 11.04], "Ta80": [9.85, 9.89, 2.39], "Ta82": [6.68, 10.32, 7.87], "Ta89": [10.46, 1.4, 0.41], "Ta90": [0.61, 0.95, 2.93], "Ta97": [3.47, 10.65, 7.81], "Fe105": [1.44, 10.38, 4.87]}}]}